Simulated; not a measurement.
{"formula": "Al7BN8", "space_group": "Cm", "property": "a dopant's or impurity's charge states, levels and formation energy", "of": {"defect": "interstitial Mg"}, "series": ["Guests between the atoms in Al7BN8 (Cm)", "Mg between the atoms in different crystals"], "results": {"r²SCAN": {"method": {"name": "r²SCAN supercell at one k-point, searched from several starting structures in PBEsol, with more supplied afterwards, corrected for its size, and set against HSE06's band edges, with the energies of the states that are stable or nearly so from a larger supercell of 240 atoms", "program": "VASP 6.6.1 for the supercells and the alignment of the band edges, and our DFT code for the host's permittivities, gap in HSE06 and competing phases, with our own scripts for the search, the relaxations and the size correction", "known_error": "As it's run here, against 10 measured levels of interstitials (all in Si or Ge), this method was 0.08 eV off on average, or 7% of the gap (18% at worst), where guessing mid-gap is 27% off. Any that it didn't find in the gap (2) count as at its edge. That passed our mark. The tests of the method as it's run here weren't blind: the calculation, and our rules for which values count, were refined after results on those cases had been seen, though nothing was fitted to them. Formation energies were checked only for 8 interstitial 3d metals in Si, and were 0.43 eV (16%) from measured ones on average, and mostly too low.", "formation_energies": "They are VASP's, all raised by 0.01 eV, which is our DFT code's difference from it on single points at a charge of +2, each with its own elements. That is because VASP's PAW files here are lighter."}, "values": {"host_band_gap_in_HSE06_eV": 5.08, "stable_charges": [2, 1, 0], "further_charges_may_be_stable": true, "transition_levels": [{"charges": "+2/+1", "above_valence_band_eV": 3.5, "below_conduction_band_eV": 1.59}, {"charges": "+1/0", "above_valence_band_eV": 4.0, "below_conduction_band_eV": 1.08}], "formation_energy_with_fermi_level_at_valence_band_top_eV": {"+2": -4.94, "+1": -1.44, "0": 2.56}, "formation_energy_with_fermi_level_in_mid_gap_eV": 0.14, "growth_for_these_energies": {"favours_the_defect": "most", "chemical_potentials_from_elements_at_0_K_eV": {"Mg": 0.0}, "in_equilibrium_with": ["elemental Mg"]}, "unpaired_electrons": {"+2": 0, "+1": 1, "0": 0}, "capture_of_a_carrier": {"charge_before": 1, "captures": "hole", "zero_phonon_line_eV": 3.5, "relaxation_energy_eV": 1.25, "mean_phonon_energy_meV": 90, "huang_rhys_factor": 13.9, "classical_barrier_to_nonradiative_capture_eV": 1.01, "emission_peak_if_radiative_eV": 2.25, "emission_width_at_300_K_eV": 0.81}}, "bader_charges": {"method": "Bader's partition of r²SCAN's density in our DFT code, on VASP's structures and spins, in units of e. They are usually much smaller than formal charges.", "by_the_cell's_charge": {"+2": {"guest": 1.71, "nearest_neighbours": [{"element": "N", "count": 4, "mean_charge": -2.47, "in_the_perfect_crystal": -2.41}]}, "+1": {"guest": 1.71, "nearest_neighbours": [{"element": "N", "count": 4, "mean_charge": -2.47, "in_the_perfect_crystal": -2.41}]}, "0": {"guest": 1.71, "nearest_neighbours": [{"element": "N", "count": 4, "mean_charge": -2.47, "in_the_perfect_crystal": -2.41}]}, "−2": {"guest": 1.67, "nearest_neighbours": [{"element": "B", "count": 1, "mean_charge": -0.85, "in_the_perfect_crystal": 2.16}, {"element": "N", "count": 3, "mean_charge": -2.49, "in_the_perfect_crystal": -2.41}]}, "−3": {"guest": 1.67, "nearest_neighbours": [{"element": "B", "count": 1, "mean_charge": -1.53, "in_the_perfect_crystal": 2.16}, {"element": "N", "count": 3, "mean_charge": -2.5, "in_the_perfect_crystal": -2.41}]}}}, "second_code": {"method": "Our DFT code repeated the stable states in r²SCAN as single points on VASP's structures and spins, with its own PAW files and its own energies of the elements. It then searched each for a lower electronic state, with the spin free and the atoms held. The structures, the band edges, any change in a larger supercell and any hydrogen-like estimate are taken from the first calculation, so those aren't checked.", "levels_above_valence_band": {"(+2/+1)": {"VASP_eV": 3.5, "dft_eV": 3.52, "difference_as_percent_of_the_gap": 0.4}, "(+1/0)": {"VASP_eV": 4.0, "dft_eV": 3.99, "difference_as_percent_of_the_gap": -0.3}}, "formation_energy_from_the_elements_in_mid_gap": {"VASP_eV": 0.14, "dft_eV": 0.14, "difference_as_percent": 5.8}, "search_by_charge": {"+2": "It found no state more than 0.05 eV lower.", "+1": "It found no state more than 0.05 eV lower.", "0": "It found no state more than 0.05 eV lower.", "−2": "It found no state more than 0.05 eV lower.", "−3": "It found no state more than 0.05 eV lower."}}, "g0w0": {"method": "Our DFT code ran G₀W₀ from r²SCAN, without spin–orbit coupling, on the host's own cell, with a k-mesh of 3×3×3, and on the defect's closed shells, with the supercell's 96 sites and one k-point. A closed shell's quasiparticle gives the level with the atoms held, and our own code corrects that for the cell's size, taking its charge as a point. VASP's energy of the relaxation that follows is added where an electron leaves, and subtracted where one arrives. A level that takes several electrons at once is the mean of its steps. These levels weren't converged in the cell's size or checked against measurements, and a d or f level can depend strongly on the functional from which G₀W₀ starts.", "host's_gap_eV": 5.84, "levels": {"(+2/+1)": {"r²SCAN's_level_as_percent_of_HSE06's_gap": 69, "G₀W₀'s_level_above_its_valence_band_eV": 3.96, "as_percent_of_its_gap": 68, "steps": [{"from_charge": 2, "to_charge": 1, "G₀W₀'s_level_with_the_atoms_held_eV": 5.17, "r²SCAN's_relaxation_energy_eV": 1.1, "change_in_a_larger_supercell_eV": -0.11}]}, "(+1/0)": {"r²SCAN's_level_as_percent_of_HSE06's_gap": 79, "G₀W₀'s_level_above_its_valence_band_eV": 4.1, "as_percent_of_its_gap": 70, "steps": [{"from_charge": 0, "to_charge": 1, "G₀W₀'s_level_with_the_atoms_held_eV": 2.98, "r²SCAN's_relaxation_energy_eV": 1.16, "change_in_a_larger_supercell_eV": -0.04}]}}}}, "HSE06": {"method": {"name": "HSE06 supercell at one k-point, with the atoms relaxed from where r²SCAN left them after a search in PBEsol, and from the structures that were supplied afterwards, and corrected for its size, with r²SCAN's changes of energy in a larger supercell of 240 atoms", "program": "Our DFT code, after the semilocal runs in VASP 6.6.1, with our own scripts for the search, the relaxations and the size correction", "known_error": "As it's run here, against 9 measured levels of interstitials (all in Si or Ge), this method was 0.13 eV off on average, or 12% of the gap (28% at worst), where guessing mid-gap is 26% off. Any that it didn't find in the gap (2) count as at its edge. That missed our pass mark, since it lacked over a fifth of the levels. It gave no value for 1 more. The tests of the method as it's run here weren't blind: the calculation, and our rules for which values count, were refined after results on those cases had been seen, though nothing was fitted to them."}, "values": {"host_band_gap_eV": 5.04, "stable_charges": [2, 1, 0], "further_charges_may_be_stable": true, "transition_levels": [{"charges": "+2/+1", "above_valence_band_eV": 3.51, "below_conduction_band_eV": 1.53}, {"charges": "+1/0", "above_valence_band_eV": 3.85, "below_conduction_band_eV": 1.19}], "capture_of_a_carrier": {"charge_before": 1, "captures": "hole", "zero_phonon_line_eV": 3.51, "relaxation_energy_eV": 1.32, "mean_phonon_energy_meV": 94, "huang_rhys_factor": 14.1, "classical_barrier_to_nonradiative_capture_eV": 0.91, "emission_peak_if_radiative_eV": 2.2, "emission_width_at_300_K_eV": 0.85}}}, "DD-RSH-CAM": {"method": {"name": "DD-RSH-CAM supercell at one k-point, with the atoms relaxed from where r²SCAN left them after a search in PBEsol, and from the structures that were supplied afterwards, and corrected for its size, with r²SCAN's changes of energy in a larger supercell of 240 atoms", "program": "Our DFT code, after the semilocal runs in VASP 6.6.1, with our own scripts for the search, the relaxations and the size correction", "known_error": "As it's run here, against 9 measured levels of interstitials (all in Si or Ge), this method was 0.23 eV off on average, or 20% of the gap (54% at worst), and mostly too high, where guessing mid-gap is 26% off. Any that it didn't find in the gap (2) count as at its edge. That missed our pass mark, since it lacked over a fifth of the levels. It gave no value for 1 more. The tests of the method as it's run here weren't blind: the calculation, and our rules for which values count, were refined after results on those cases had been seen, though nothing was fitted to them."}, "values": {"host_band_gap_eV": 5.89, "stable_charges": [2, 1, 0], "further_charges_may_be_stable": true, "transition_levels": [{"charges": "+2/+1", "above_valence_band_eV": 4.15, "below_conduction_band_eV": 1.75}, {"charges": "+1/0", "above_valence_band_eV": 4.5, "below_conduction_band_eV": 1.4}], "capture_of_a_carrier": {"charge_before": 1, "captures": "hole", "zero_phonon_line_eV": 4.15, "relaxation_energy_eV": 1.36, "mean_phonon_energy_meV": 96, "huang_rhys_factor": 14.1, "classical_barrier_to_nonradiative_capture_eV": 1.43, "emission_peak_if_radiative_eV": 2.79, "emission_width_at_300_K_eV": 0.87}}}}, "agreement": "The functionals r²SCAN, HSE06 and DD-RSH-CAM agree that this defect can turn positive (a donor level), and that it is stable at a charge of +2, +1 and 0. A level counts here however deep it is, and needn't dope the crystal. Further charges may be stable in each. Of the levels that can be compared, (+1/0) differs most: r²SCAN, HSE06 and DD-RSH-CAM put it 79%, 76% and 76% of the way up their gaps, and differ by 3% of the gap. These results aren't independent: they share the structures that were supplied, the hybrids otherwise start from r²SCAN's structures and spins, or from each other's, and try no other charge, and r²SCAN takes HSE06's band edges.", "formation_energy_from_the_elements_in_mid_gap": {"about": "The guest comes from its element at 0 K, and any atom that it replaces returns to its own, so no compound limits their chemical potentials. The Fermi level is in the middle of HSE06's gap, and each method has its own lowest charge there. The elements have r²SCAN's structures and magnetic orders in each method, but for weak moments and moves worth under 0.05 eV, and any change that r²SCAN found in a larger supercell is added in each. Unless it's noted otherwise, the r²SCAN and rev-vdW-DF2 values are VASP's, shifted by our DFT code's difference from it on single points in r²SCAN. The HSE06 value comes from the same code and supercells as its levels, with no dispersion forces. The rev-vdW-DF2 value comes from single points in VASP on r²SCAN's structures and spins, at each charge within 0.5 eV of the lowest in r²SCAN. HSE06's and rev-vdW-DF2's formation energies haven't been checked against measurements.", "r²SCAN": {"program": "VASP, shifted towards our DFT code", "charge": 2, "energy_eV": 0.14}, "HSE06": {"program": "our DFT code", "charge": 2, "energy_eV": 0.26, "by_charge_with_fermi_level_at_valence_band_top_eV": {"+2": -4.78, "+1": -1.27, "0": 2.58}}, "rev-vdW-DF2": {"program": "VASP, shifted towards our DFT code", "charge": 2, "energy_eV": 1.03}, "agreement": {"on_the_sign": "they agree", "spread_eV": 0.89, "spread_as_percent_of_the_mean_size": 187}}, "explaining_quantities": {"about": "These are for the first supercell, and the charges that came out stable, except those whose energy is only an estimate. Each functional relaxes from the last one's structure, and stops once it's predicted to gain under 8 meV more (16 in r²SCAN, after its first step), so distances may be a few hundredths of an Å off its own minimum, or still the last one's. One k-point can split bonds that should be equal, by as much as 6% for a soft centre in a narrow gap, and so a splitting of that size doesn't show a real distortion. A guest's move off its site may be false too. Orbitals are Kohn–Sham ones at the supercell's one k-point, which misses the band edges, and count from that functional's own valence-band top with no correction for the cell's charge, so they aren't transition levels. The nearest atoms needn't all be bonded.", "host_band_edges_on_r²SCAN's_structure_with_the_mean_potentials_aligned": {"r²SCAN": {"valence_band_top_eV": 0.0, "conduction_band_bottom_eV": 4.35}, "HSE06": {"valence_band_top_eV": -0.65, "conduction_band_bottom_eV": 4.43}}, "host_static_permittivity_in_r²SCAN_principal_values": [8.9, 9.5, 9.6], "r²SCAN": {"moments_and_shares": "within VASP's atomic spheres", "by_charge": {"+2": {"nearest_atoms_Å": {"N": [2.04, 2.05, 2.05, 2.15]}, "largest_move_of_a_host_atom_Å": 3.56, "the_cell's_moment_μB": 0, "highest_filled_orbital": {"eV": 0.11, "percent_on_the_guest": 2}, "lowest_empty_orbital": {"eV": 4.34, "percent_on_the_guest": 0}}, "+1": {"nearest_atoms_Å": {"N": [2.05, 2.06, 2.05, 2.1]}, "largest_move_of_a_host_atom_Å": 3.65, "the_cell's_moment_μB": 1, "moment_on_the_guest_μB": 0.0, "highest_filled_orbital": {"eV": 2.65, "percent_on_the_guest": 0}, "lowest_empty_orbital": {"eV": 4.47, "percent_on_the_guest": 0}}, "0": {"nearest_atoms_Å": {"N": [2.06, 2.06, 2.06, 2.07]}, "largest_move_of_a_host_atom_Å": 3.7, "the_cell's_moment_μB": 0, "highest_filled_orbital": {"eV": 2.82, "percent_on_the_guest": 0}, "lowest_empty_orbital": {"eV": 4.89, "percent_on_the_guest": 0}}, "-2": {"is_settled": false, "nearest_atoms_Å": {"N": [2.03, 2.03, 2.04], "B": [2.09]}, "largest_move_of_a_host_atom_Å": 1.95, "the_cell's_moment_μB": 2, "moment_on_the_guest_μB": -0.01, "highest_filled_orbital": {"eV": 2.56, "percent_on_the_guest": 1}, "lowest_empty_orbital": {"eV": 3.81, "percent_on_the_guest": 1}}, "-3": {"is_settled": false, "nearest_atoms_Å": {"N": [2.05, 2.05, 2.05], "B": [2.1]}, "largest_move_of_a_host_atom_Å": 2.12, "the_cell's_moment_μB": 1, "moment_on_the_guest_μB": 0.0, "highest_filled_orbital": {"eV": 2.75, "percent_on_the_guest": 1}, "lowest_empty_orbital": {"eV": 3.96, "percent_on_the_guest": 2}}}}, "HSE06": {"moments_and_shares": "Hirshfeld's and Voronoi's, in our DFT code", "by_charge": {"+2": {"nearest_atoms_Å": {"N": [2.05, 2.06, 2.06, 2.16]}, "largest_move_of_a_host_atom_Å": 3.56, "the_cell's_moment_μB": 0, "highest_filled_orbital": {"eV": 0.04, "percent_on_the_guest": 2}, "lowest_empty_orbital": {"eV": 5.15, "percent_on_the_guest": 1}}, "+1": {"nearest_atoms_Å": {"N": [2.05, 2.06, 2.06, 2.11]}, "largest_move_of_a_host_atom_Å": 3.65, "the_cell's_moment_μB": 1, "moment_on_the_guest_μB": 0.01, "highest_filled_orbital": {"eV": 2.88, "percent_on_the_guest": 0}, "lowest_empty_orbital": {"eV": 5.13, "percent_on_the_guest": 1}}, "0": {"nearest_atoms_Å": {"N": [2.06, 2.07, 2.07, 2.07]}, "largest_move_of_a_host_atom_Å": 3.71, "the_cell's_moment_μB": 0, "highest_filled_orbital": {"eV": 2.95, "percent_on_the_guest": 0}, "lowest_empty_orbital": {"eV": 5.62, "percent_on_the_guest": 0}}, "-2": {"is_settled": false, "nearest_atoms_Å": {"N": [2.04, 2.04, 2.04], "B": [2.1]}, "largest_move_of_a_host_atom_Å": 1.96, "the_cell's_moment_μB": 2, "moment_on_the_guest_μB": 0.07, "highest_filled_orbital": {"eV": 2.76, "percent_on_the_guest": 3}, "lowest_empty_orbital": {"eV": 4.62, "percent_on_the_guest": 3}}, "-3": {"is_settled": false, "nearest_atoms_Å": {"N": [2.06, 2.06, 2.06], "B": [2.1]}, "largest_move_of_a_host_atom_Å": 2.12, "the_cell's_moment_μB": 1, "moment_on_the_guest_μB": 0.04, "highest_filled_orbital": {"eV": 2.87, "percent_on_the_guest": 3}, "lowest_empty_orbital": {"eV": 4.7, "percent_on_the_guest": 4}}, "-4": {"is_settled": false, "nearest_atoms_Å": {"B": [2.06], "N": [2.07, 2.07, 2.08]}, "largest_move_of_a_host_atom_Å": 2.11, "the_cell's_moment_μB": 0, "highest_filled_orbital": {"eV": 3.03, "percent_on_the_guest": 3}, "lowest_empty_orbital": {"eV": 5.9, "percent_on_the_guest": 0}}}}, "DD-RSH-CAM": {"moments_and_shares": "Hirshfeld's and Voronoi's, in our DFT code", "by_charge": {"+2": {"nearest_atoms_Å": {"N": [2.05, 2.06, 2.06, 2.16]}, "largest_move_of_a_host_atom_Å": 3.56, "the_cell's_moment_μB": 0, "highest_filled_orbital": {"eV": 0.03, "percent_on_the_guest": 2}, "lowest_empty_orbital": {"eV": 6.16, "percent_on_the_guest": 1}}, "+1": {"nearest_atoms_Å": {"N": [2.06, 2.07, 2.07, 2.11]}, "largest_move_of_a_host_atom_Å": 3.64, "the_cell's_moment_μB": 1, "moment_on_the_guest_μB": 0.01, "highest_filled_orbital": {"eV": 3.08, "percent_on_the_guest": 1}, "lowest_empty_orbital": {"eV": 6.17, "percent_on_the_guest": 1}}, "0": {"nearest_atoms_Å": {"N": [2.07, 2.07, 2.07, 2.08]}, "largest_move_of_a_host_atom_Å": 3.7, "the_cell's_moment_μB": 0, "highest_filled_orbital": {"eV": 3.15, "percent_on_the_guest": 0}, "lowest_empty_orbital": {"eV": 6.58, "percent_on_the_guest": 0}}, "-2": {"is_settled": false, "nearest_atoms_Å": {"N": [2.04, 2.04, 2.05], "B": [2.1]}, "largest_move_of_a_host_atom_Å": 1.96, "the_cell's_moment_μB": 2, "moment_on_the_guest_μB": 0.07, "highest_filled_orbital": {"eV": 2.94, "percent_on_the_guest": 3}, "lowest_empty_orbital": {"eV": 5.64, "percent_on_the_guest": 3}}, "-3": {"is_settled": false, "nearest_atoms_Å": {"N": [2.06, 2.06, 2.07], "B": [2.11]}, "largest_move_of_a_host_atom_Å": 2.14, "the_cell's_moment_μB": 1, "moment_on_the_guest_μB": 0.04, "highest_filled_orbital": {"eV": 3.06, "percent_on_the_guest": 3}, "lowest_empty_orbital": {"eV": 5.69, "percent_on_the_guest": 4}}, "-4": {"is_settled": false, "nearest_atoms_Å": {"B": [2.07], "N": [2.07, 2.08, 2.09]}, "largest_move_of_a_host_atom_Å": 2.13, "the_cell's_moment_μB": 0, "highest_filled_orbital": {"eV": 3.22, "percent_on_the_guest": 3}, "lowest_empty_orbital": {"eV": 6.8, "percent_on_the_guest": 0}}}}}, "structure": {"host": {"relaxed_in": "r²SCAN", "relaxed_by": "our DFT code", "cell": {"a": 9.766, "b": 6.092, "c": 7.183, "beta": 132.7}, "sites": [["Al", "2a", 0, 0, 0], ["Al", "2a", 0.0951, 0, 0.6771], ["Al", "2a", 0.5158, 0, 0.004], ["Al", "4b", 0.2637, 0.2519, 0.5113], ["Al", "4b", 0.3422, 0.2447, 0.1726], ["B", "2a", 0.5887, 0, 0.6741], ["N", "2a", 0.3234, 0, 0.0039], ["N", "2a", 0.4203, 0, 0.671], ["N", "2a", 0.7938, 0, 0.9766], ["N", "2a", 0.9055, 0, 0.6749], ["N", "4b", 0.0727, 0.2707, 0.5221], ["N", "4b", 0.1504, 0.2458, 0.1743]], "starting_structure": "an ordered model of a disordered alloy, made by putting other elements into a structure from the Materials Project or the Crystallography Open Database and relaxing it with the learned potential PET-OMat"}, "defect_in_r²SCAN": {"supercell_vectors_Å": [[9.766, 0.0, 0.005], [4.883, -9.137, 0.003], [-0.018, 0.0, -10.558]], "the_16_nearest_atoms_from_the_guest_by_charge_Å": {"+2": [["N", -2.04, 0.0, 0.07], ["N", 0.57, 1.75, -0.91], ["N", 0.57, -1.75, -0.91], ["N", 0.54, 0.0, 2.08], ["N", 2.88, 0.0, 0.03], ["Al", 2.4, -1.59, -0.84], ["Al", 2.41, 1.59, -0.84], ["Al", -0.12, 1.57, -2.6], ["Al", -0.12, -1.57, -2.6], ["Al", 2.48, 0.0, 1.8], ["Al", -2.58, 1.54, -0.77], ["Al", -2.58, -1.54, -0.77], ["Al", -2.55, 0.0, 1.82], ["Al", -0.18, -1.71, 2.64], ["Al", -0.18, 1.71, 2.64], ["Al", -0.1, 3.15, 0.05]], "+1": [["N", -2.05, 0.0, 0.04], ["N", 0.55, -1.74, -0.94], ["N", 0.56, 1.74, -0.94], ["N", 0.51, 0.0, 2.03], ["N", 2.87, 0.0, 0.04], ["Al", 2.39, -1.58, -0.85], ["Al", 2.4, 1.58, -0.85], ["Al", 2.44, 0.0, 1.84], ["Al", -0.12, 1.57, -2.63], ["Al", -0.12, -1.57, -2.63], ["Al", -2.55, 0.0, 1.79], ["Al", -2.59, 1.54, -0.8], ["Al", -2.6, -1.54, -0.79], ["Al", -0.18, -1.66, 2.65], ["Al", -0.18, 1.66, 2.65], ["Al", -0.11, 3.14, 0.03]], "0": [["N", -2.06, 0.0, 0.01], ["N", 0.54, 1.74, -0.95], ["N", 0.54, -1.74, -0.95], ["N", 0.46, 0.0, 2.01], ["N", 2.84, 0.0, 0.07], ["Al", 2.38, -1.57, -0.85], ["Al", 2.38, 1.57, -0.85], ["Al", -0.13, 1.57, -2.64], ["Al", -0.13, -1.57, -2.64], ["Al", 2.4, 0.0, 1.93], ["Al", -2.54, 0.0, 1.77], ["Al", -0.2, 1.64, 2.65], ["Al", -0.2, -1.64, 2.65], ["Al", -2.61, -1.54, -0.82], ["Al", -2.61, 1.54, -0.81], ["Al", -0.12, 3.14, 0.02]], "-2, not settled": [["N", -2.03, -0.12, -0.06], ["N", 0.61, -0.13, 1.94], ["N", 0.67, 1.62, -1.04], ["B", 0.63, -1.74, -0.98], ["Al", -2.43, -0.15, 1.72], ["Al", 0.0, 3.0, -0.06], ["Al", 2.51, 1.38, -0.93], ["Al", 2.45, -0.16, 1.75], ["Al", -2.49, 1.43, -0.91], ["Al", 0.02, 1.44, 2.67], ["Al", -2.4, -1.7, -0.91], ["Al", 0.03, 1.39, -2.75], ["N", 3.08, -0.14, -0.01], ["Al", 0.03, -1.73, 2.6], ["Al", 2.69, -1.71, -0.93], ["Al", -0.04, -1.69, -2.91]], "-3, not settled": [["N", 0.54, -0.01, 1.98], ["N", -2.05, 0.0, 0.0], ["N", 0.6, 1.71, -0.98], ["B", 0.57, -1.71, -1.07], ["Al", 2.43, 1.48, -0.86], ["Al", 2.38, -0.05, 1.81], ["Al", -2.42, -1.58, -0.87], ["N", 3.03, -0.02, 0.07], ["Al", -2.48, -0.03, 1.77], ["Al", -2.54, 1.55, -0.85], ["Al", -0.05, 1.52, -2.69], ["Al", -0.03, -1.61, 2.65], ["Al", -0.07, 3.11, 0.0], ["Al", -0.05, 1.55, 2.71], ["Al", 2.55, -1.6, -0.82], ["Al", -0.19, -1.5, -2.87]]}}}, "notes": {"on all the methods": ["Charges from +2 to −4 were calculated, in a supercell of 96 atoms whose images lie 9.8 Å apart. There, at one mean-value k-point, away from Γ, VASP relaxed 155 defect structures with PBEsol, and then, with r²SCAN, the best at each charge that the defect held. A relaxation stops, often at its first step in the second functional, once it is predicted to gain under 4 meV more in the first or 8 meV in the second (16 after its first step), and that gain is counted. One that runs out of steps may have up to 50 meV left. The size correction (after Kumagai and Oba) uses a static permittivity of 8.9 to 9.6 by axis. Of the structures in PBEsol, 48 began from random places, at charges of +2, +1, 0 and −2. Where PBEsol left other forms near the best there, the lowest few were relaxed in r²SCAN too. Last, four in PBEsol began from the best structure of a nearby charge. That stage, with its finds carried to nearby charges, lowered the first supercell's own state by 0.48 eV at +2, 0.65 eV at +1, 1.19 eV at 0, 2.19 eV at −1, 1.97 eV at −2 and 1.81 eV at −4. After all that, seven more structures were supplied, since other runs of ours suggested a lower state or a further stable charge. At −2, −3 and −4 there were three that we had reached by relaxations, at this charge or others, from a starting structure with the guest in a host atom's place and that atom beside it. At +2, +1, 0 and −1 there were four that we had reached by relaxations, at this charge or others, from a structure that our searches by DFT had found for another guest in this crystal. Each was relaxed in r²SCAN in the first supercell and, if it was sound there, in the larger one, which decides. That lowered r²SCAN's own state by 1.60 eV at +2, 1.00 eV at +1, 0.18 eV at 0, 0.45 eV at −1, 1.23 eV at −2, 4.17 eV at −3 and 2.43 eV at −4. Each form that we had reached so was also tried in PBEsol at any nearby charge where it seemed promising, and only the best were supplied.", "But for what was supplied, only its likeliest places and some random ones were calculated, so a lower one may have been missed.", "A guest that takes a host atom's site, and leaves that atom between the others, can count as this defect too, but the search often misses such forms. The values aren't compared with those of the two as separate defects, which may cost less.", "Only the nearest neighbours are listed, so longer bonds may be left out.", "Every value leaves out spin–orbit coupling, which in r²SCAN hardly changes the host's gap.", "The host was relaxed with its symmetry kept. On a coarser k-mesh that both codes took, VASP's gap with the supercell's PAW files differs from our DFT code's in HSE06 by −0.005 eV (−0.1%), and in DD-RSH-CAM by −0.019 eV (−0.3%).", "DD-RSH-CAM's share of exact exchange comes from the electronic permittivity in r²SCAN, and wasn't made self-consistent. Fitted to the screening in the random-phase approximation on r²SCAN's bands, its inverse range is 1.45 Å⁻¹.", "The search can still miss a lower structure. In 91 settled defects of a random sample, twelve further random starting structures at each charge that they held lowered the least energy at some Fermi level by over 0.1 eV in 11, in r²SCAN's first supercell. The median of those falls was 0.4 eV (17% of the gap), and the largest 1.9 eV. Counting unstable charges too, 27 of 424 states fell by over 0.1 eV. This record's values include no such further random structures.", "At a charge of +2, the stage with random starts replaced the search's earlier state, for a gain of under 0.5 eV. That earlier state didn't go on to any larger supercell or hybrid, where it could be the lower. ", "To scale any error here, 0.1 eV is 2% of this crystal's gap in HSE06. The tests and other runs of ours that the methods' notes cite mostly used earlier builds of the programs."], "on r²SCAN": ["Aligned by the mean electrostatic potential, HSE06's valence-band top lies 0.65 eV below r²SCAN's, and its conduction-band bottom 0.08 eV above r²SCAN's, whose gap is 4.35 eV with the supercell's settings. Unless it is said below, a deep level stays put while those edges move, so its depth changes by that edge's shift.", "With r²SCAN, VASP also relaxed the states that are stable or nearly so in a larger supercell, of 240 atoms whose images lie 14.4 Å apart, and corrected them likewise. That changed their energies by +0.16 eV at +2, +0.04 eV at +1, +0.01 eV at 0, −0.33 eV at −1, −0.33 eV at −2, −0.26 eV at −3 and −0.16 eV at −4. The results include those changes, while the structures and the relaxation that follows a capture are the first cell's. Any other charge takes the change of the nearest one that was repeated. Counting from the valence-band top, the first cell alone gave (+2/+1) at 3.61 eV; (+1/0) at 4.04 eV; (0/−2) at 4.55 eV; (−2/−3) at 4.60 eV. Not all of that is settled. A still larger cell might move (+2/+1), (0/−2) and the formation energy by up to as much again, either way.", "At a charge of +2, it has 4 N at 2.04 to 2.15 Å, and one B atom has moved 3.6 Å away from it. At a charge of +1, with one unpaired electron and 54% of the atoms' spin on one B, it has 4 N at 2.05 to 2.10 Å, and one B atom has moved 3.6 Å away from it. At a charge of 0, it has 4 N at 2.06 Å, and one B atom has moved 3.7 Å away from it. At a charge of −2, with two unpaired electrons and 66% of the atoms' spin on one B and one N, it has 3 N at 2.03 Å and 1 B at 2.09 Å, and one B atom has moved 2.0 Å away from it. At a charge of −3, with one unpaired electron and 65% of the atoms' spin on one B and one N, it has 3 N at 2.05 Å and 1 B at 2.10 Å, and one B atom has moved 2.1 Å away from it.", "At a charge of +1 the defect can capture a hole from the valence-band top, which frees 3.50 eV. The atoms then move, by 1.3 amu^½ Å in mass-weighted distance, and give 1.25 eV to phonons, so the emission peaks at 2.25 eV. Of that relaxation, 0.18 eV is the correction for the cell's size, mostly for the ions' polarisation beyond it. The motion and its forces are only those within the cell. By the forces that set off that motion, the phonons' mean energy is 90 meV, and so the Huang–Rhys factor is 14. That makes the band 0.79 eV wide at half its height in the cold, and 0.81 eV at 300 K. The two states' parabolas cross 1.0 eV up, which is the classical barrier to capture without light. Any error in HSE06's gap passes into these energies. Stiff modes rule the phonons' mean energy, so the Huang–Rhys factor is a lower bound. In our tests of an earlier version of this method in GaN, emission peaks were 0.15 to 0.9 eV too low, or 4 to 26% of its gap.", "At a charge of −2 or −3 the defect has more electrons than its kind usually holds. The extra electrons may be trapped on the host's atoms beside it, and no run shows whether they would be lower if trapped far away.", "A charge more negative than 0 would be unusual for this defect, and isn't counted. Whether a charge more negative than 0 is stable isn't known, since that turns on an energy that this method can't give.", "These numbers aren't settled, and are only for information. With the Fermi level at the valence-band top, the formation energy came out at 7.05 eV at a charge of −1, 11.34 eV at −2, 16.00 eV at −3 and 21.23 eV at −4. Counted from the valence-band top, the runs put the level (0/−2) at 4.39 eV and the level (−2/−3) at 4.67 eV.", "With the Fermi level less than 2.47 eV above the valence-band top its energy is below zero, so it would form until it had pushed the Fermi level back.", "HSE06 often makes so wide a gap too narrow, by a few tenths of an eV or, in the widest, by over 2 eV, so levels may lie further from one edge or both than is given, and one just inside the true gap may be missed. The edges' error also passes into the formation energies of charged states, and of those with a shallow or localised carrier.", "The chemical potentials rest on energies at 0 K in r²SCAN, by our DFT code, of the elements, the host and any competing phases, each relaxed within its symmetry and searched for lower magnetic states in small cells. Those phases were picked from lists of known and predicted crystals by earlier calculations and learned potentials' estimates, so one may have been missed. Unmeasured cells that seem to be only the host with a little of the guest weren't counted.", "At a charge of +2, +1, 0, −2 and −3 it has in effect taken one B's site in the first supercell, so the atom without a site is the host's."], "on HSE06": ["Our DFT code then relaxed the perfect cell and 14 of the defect's structures in HSE06, on the same lattice. The perfect cell's atoms moved by up to 0.01 Å, which gained 0.01 eV, and the defect's structures were given the same moves beforehand. The valence-band top and the gap of 5.04 eV are HSE06's by our DFT code for the crystal's own cell, whose atoms were relaxed likewise, but on a k-mesh and with its symmetry kept. That narrowed the gap by 0.04 eV.", "The study in r²SCAN has these doubts. A charge more negative than 0 would be unusual for this defect, and isn't counted. Whether a charge more negative than 0 is stable isn't known, since that turns on an energy that this method can't give. The hybrid started only from what was supplied, and from that study's structures, so a level beside a charge of −2 isn't settled here either.", "At each structure's end our DFT code searched for a lower electronic state, with the net spin free. The atoms were held in that search, so it can miss a state that is lower only once they have moved. For the states that count it found none more than 0.03 eV lower.", "Last, this hybrid relaxed the defect straight from each supplied structure. At +2, +1, 0, −1, −2, −3 and −4 that gave the state that counts, whose gain on relaxing is from there.", "With r²SCAN, VASP also relaxed the states that are stable or nearly so in a larger supercell, of 240 atoms whose images lie 14.4 Å apart, and corrected them likewise. That changed their energies by +0.16 eV at +2, +0.04 eV at +1, +0.01 eV at 0, −0.33 eV at −1, −0.33 eV at −2, −0.26 eV at −3 and −0.16 eV at −4. HSE06 wasn't run in that cell, and its energies at those charges are given the same changes. A still larger cell might move a level by up to as much again, either way. Any other charge takes the change of the nearest one that was repeated.", "As the Fermi level rises through the gap, the defect's charge seems to go from +2 to +1, then 0, then −2, then −3, then −4. (+2/+1) lies 3.51 eV above the valence-band top and 1.53 eV below the conduction-band bottom. (+1/0) lies 3.85 eV above the valence-band top and 1.19 eV below the conduction-band bottom. (0/−2) isn't settled, and came out 4.32 eV above the valence-band top and 0.73 eV below the conduction-band bottom. It takes more than one electron at once, but there the charge −1 lies 0.08 eV higher, so near that a negative U isn't shown. (−2/−3) isn't settled, and came out 4.52 eV above the valence-band top and 0.53 eV below the conduction-band bottom. (−3/−4) isn't settled, and came out 5.04 eV above the valence-band top and 0.01 eV below the conduction-band bottom.", "Counting from the valence-band top, the study from r²SCAN's energies, in HSE06's gap of 5.08 eV on r²SCAN's structure, has (+2/+1) at 3.50 eV; (+1/0) at 4.00 eV; (0/−2) at 4.39 eV; (−2/−3) at 4.67 eV. Not all of that study's levels are settled.", "At a charge of +2, it has 4 N at 2.05 to 2.16 Å, and one B atom has moved 3.6 Å away from it. At a charge of +1, with one unpaired electron, it has 4 N at 2.05 to 2.11 Å, and one B atom has moved 3.6 Å away from it. At a charge of 0, it has 4 N at 2.07 Å, and one B atom has moved 3.7 Å away from it. At a charge of −2, with two unpaired electrons and 49% of the atoms' spin on one B and one N, it has 3 N at 2.04 Å and 1 B at 2.10 Å, and one B atom has moved 2.0 Å away from it. At a charge of −3, with one unpaired electron and 47% of the atoms' spin on one B and one N, it has 3 N at 2.06 Å and 1 B at 2.10 Å, and one B atom has moved 2.1 Å away from it.", "The defect's own relaxation in HSE06 gained 0.02 eV at +2, 0.02 eV at +1, 0.02 eV at 0, 0.01 eV at −1, 0.02 eV at −2, 0.01 eV at −3 and 0.01 eV at −4.", "At a charge of +1 the defect can capture a hole from the valence-band top, which frees 3.51 eV. The atoms then move, by 1.3 amu^½ Å in mass-weighted distance, and give 1.32 eV to phonons, so the emission peaks at 2.20 eV. Of that relaxation, 0.18 eV is the correction for the cell's size, mostly for the ions' polarisation beyond it. The motion and its forces are only those within the cell. By the forces that set off that motion, the phonons' mean energy is 94 meV, and so the Huang–Rhys factor is 14. That makes the band 0.83 eV wide at half its height in the cold, and 0.85 eV at 300 K. The two states' parabolas cross 0.91 eV up, which is the classical barrier to capture without light. Any error in HSE06's gap passes into these energies. Stiff modes rule the phonons' mean energy, so the Huang–Rhys factor is a lower bound. This hybrid's light, as it's calculated here, wasn't checked against measurement.", "That near the conduction-band bottom, and at so high a charge, (−3/−4) may not lie in the gap at all, given the error of the correction for the cell's size. At a charge of −2 or −3 or −4 the defect has more electrons than its kind usually holds. The extra electrons may be trapped on the host's atoms beside it, and no run shows whether they would be lower if trapped far away.", "HSE06 often makes so wide a gap too narrow, by a few tenths of an eV or, in the widest, by over 2 eV, so levels may lie further from one edge or both than is given, and one just inside the true gap may be missed.", "The search can miss holes that are trapped on separate anions, and the hybrid was given a further start for them only where its notes say so, on one choice of atoms. So a state with several holes may lie lower than any here, by some tenths of an eV or more, which would move or add levels on the valence band's side.", "At a charge of +2, +1, 0, −2, −3 and −4 it has in effect taken one B's site in the first supercell, so the atom without a site is the host's."], "on DD-RSH-CAM": ["Our DFT code then relaxed the perfect cell and 14 of the defect's structures in DD-RSH-CAM, on the same lattice. The perfect cell's atoms hardly moved. The valence-band top and the gap of 5.89 eV are DD-RSH-CAM's by our DFT code for the crystal's own cell, whose atoms were relaxed likewise, but on a k-mesh and with its symmetry kept. That hardly changed the gap. DD-RSH-CAM's share of exact exchange falls from 100% at short range to 23% at long range, which is the inverse of the crystal's electronic permittivity, and is half way between at 0.3 Å.", "The study in r²SCAN has these doubts. A charge more negative than 0 would be unusual for this defect, and isn't counted. Whether a charge more negative than 0 is stable isn't known, since that turns on an energy that this method can't give. The hybrid started only from what was supplied, and from that study's structures, so a level beside a charge of −2 isn't settled here either.", "At each structure's end our DFT code searched for a lower electronic state, with the net spin free. The atoms were held in that search, so it can miss a state that is lower only once they have moved. For the states that count it found none more than 0.03 eV lower.", "Last, this hybrid relaxed the defect straight from each supplied structure. At +2, +1, 0, −1, −2, −3 and −4 that gave the state that counts, whose gain on relaxing is from there.", "With r²SCAN, VASP also relaxed the states that are stable or nearly so in a larger supercell, of 240 atoms whose images lie 14.4 Å apart, and corrected them likewise. That changed their energies by +0.16 eV at +2, +0.04 eV at +1, +0.01 eV at 0, −0.33 eV at −1, −0.33 eV at −2, −0.26 eV at −3 and −0.16 eV at −4. DD-RSH-CAM wasn't run in that cell, and its energies at those charges are given the same changes. A still larger cell might move a level by up to as much again, either way. Any other charge takes the change of the nearest one that was repeated.", "As the Fermi level rises through the gap, the defect's charge seems to go from +2 to +1, then 0, then −2, then −3, then −4. (+2/+1) lies 4.15 eV above the valence-band top and 1.75 eV below the conduction-band bottom. (+1/0) lies 4.50 eV above the valence-band top and 1.40 eV below the conduction-band bottom. (0/−2) isn't settled, and came out 5.01 eV above the valence-band top and 0.89 eV below the conduction-band bottom. It takes more than one electron at once (negative U), and there the charge −1 lies 0.13 eV higher. (−2/−3) isn't settled, and came out 5.12 eV above the valence-band top and 0.77 eV below the conduction-band bottom. (−3/−4) isn't settled, and came out 5.63 eV above the valence-band top and 0.26 eV below the conduction-band bottom.", "Counting from the valence-band top, the study from r²SCAN's energies, in HSE06's gap of 5.1 eV, has (+2/+1) at 3.50 eV; (+1/0) at 4.00 eV; (0/−2) at 4.39 eV; (−2/−3) at 4.67 eV. That puts (+2/+1) 1.59 eV, (+1/0) 1.08 eV, (0/−2) 0.70 eV and (−2/−3) 0.42 eV below HSE06's conduction-band bottom. Not all of that study's levels are settled.", "At a charge of +2, it has 4 N at 2.05 to 2.16 Å, and one B atom has moved 3.6 Å away from it. At a charge of +1, with one unpaired electron, it has 4 N at 2.06 to 2.11 Å, and one B atom has moved 3.6 Å away from it. At a charge of 0, it has 4 N at 2.07 Å, and one B atom has moved 3.7 Å away from it. At a charge of −2, with two unpaired electrons and 49% of the atoms' spin on one B and one N, it has 3 N at 2.04 Å and 1 B at 2.10 Å, and one B atom has moved 2.0 Å away from it. At a charge of −3, with one unpaired electron and 48% of the atoms' spin on one B and one N, it has 3 N at 2.06 Å and 1 B at 2.11 Å, and one B atom has moved 2.1 Å away from it.", "The defect's own relaxation in DD-RSH-CAM gained 0.03 eV at +2, 0.03 eV at +1, 0.03 eV at 0, 0.02 eV at −1, 0.02 eV at −2, 0.02 eV at −3 and 0.03 eV at −4.", "At a charge of +1 the defect can capture a hole from the valence-band top, which frees 4.15 eV. The atoms then move, by 1.2 amu^½ Å in mass-weighted distance, and give 1.36 eV to phonons, so the emission peaks at 2.79 eV. Of that relaxation, 0.18 eV is the correction for the cell's size, mostly for the ions' polarisation beyond it. The motion and its forces are only those within the cell. By the forces that set off that motion, the phonons' mean energy is 96 meV, and so the Huang–Rhys factor is 14. That makes the band 0.85 eV wide at half its height in the cold, and 0.87 eV at 300 K. The two states' parabolas cross 1.4 eV up, which is the classical barrier to capture without light. Any error in DD-RSH-CAM's gap passes into these energies. Stiff modes rule the phonons' mean energy, so the Huang–Rhys factor is a lower bound. This hybrid's light, as it's calculated here, wasn't checked against measurement.", "That near the conduction-band bottom, and at so high a charge, (−3/−4) may not lie in the gap at all, given the error of the correction for the cell's size. At a charge of −2 or −3 or −4 the defect has more electrons than its kind usually holds. The extra electrons may be trapped on the host's atoms beside it, and no run shows whether they would be lower if trapped far away.", "The search can miss holes that are trapped on separate anions, and the hybrid was given a further start for them only where its notes say so, on one choice of atoms. So a state with several holes may lie lower than any here, by some tenths of an eV or more, which would move or add levels on the valence band's side.", "At a charge of +2, +1, 0, −2, −3 and −4 it has in effect taken one B's site in the first supercell, so the atom without a site is the host's."]}, "run_times": ["HSE06 single point, with a search for lower states, in our DFT code (96 atoms): 156 s on 8 vCPUs (AMD EPYC).", "HSE06 relaxation, with a search for lower states, in our DFT code, 8 runs (96 to 97 atoms): 151 to 1,657 s each on 8 vCPUs (AMD EPYC, Intel Xeon).", "HSE06 band edges of the host in our DFT code (16 atoms): 18 s on 16 vCPUs (AMD EPYC).", "HSE06 relaxation of the host's own cell in our DFT code (16 atoms): 50 s on 8 vCPUs (AMD EPYC).", "HSE06 band edges of the host in our DFT code (16 atoms): 128 s on 8 vCPUs (Intel Xeon).", "DD-RSH-CAM single point, with a search for lower states, in our DFT code (96 atoms): 243 s on 8 vCPUs (AMD EPYC).", "DD-RSH-CAM relaxation, with a search for lower states, in our DFT code, 8 runs (96 to 97 atoms): 151 to 4,118 s each on 8 vCPUs (AMD EPYC, Intel Xeon).", "DD-RSH-CAM band edges of the host in our DFT code (16 atoms): 27 s on 16 vCPUs (AMD EPYC).", "DD-RSH-CAM relaxation of the host's own cell in our DFT code (16 atoms): 93 s on 8 vCPUs (AMD EPYC).", "DD-RSH-CAM band edges of the host in our DFT code (16 atoms): 83 s on 8 vCPUs (AMD EPYC).", "HSE06 relaxation, with a search for lower states, in our DFT code, 7 runs (97 atoms): 15 to 29 s each on one H100.", "HSE06 single point, with a search for lower states, in our DFT code (97 atoms): 10 s on one H100.", "DD-RSH-CAM relaxation, with a search for lower states, in our DFT code, 7 runs (97 atoms): 21 to 47 s each on one H100.", "DD-RSH-CAM single point, with a search for lower states, in our DFT code (97 atoms): 12 s on one H100.", "HSE06 single point of a reference in our DFT code (2 atoms): 24 s on 8 vCPUs (AMD EPYC).", "r²SCAN single point, with a search for lower states, in our DFT code, 6 runs (96 to 97 atoms): 30 to 137 s each on 8 vCPUs (AMD EPYC, AMD EPYC 9755).", "r²SCAN single point of a reference in our DFT code (2 atoms): 3 s on 8 vCPUs (AMD EPYC).", "G₀W₀ of the host in our DFT code (16 atoms): 20 s on 16 vCPUs (AMD EPYC).", "G₀W₀ of a doped supercell in our DFT code, 2 runs (97 atoms): 80 to 83 s each on 16 vCPUs (AMD EPYC 9755)."]}